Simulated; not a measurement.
{"series": "Binding of NH₃, to give Fe(II) with n × ammonia, at a net charge of +2", "what_changes": "the number of ligands, n", "about": "These values are gathered from the members' own records, and the series may have further members that aren't given here. A pair of members is compared in the methods that have both. The methods disagree on it if two put it in opposite orders, each by more than any stated margin, and it's otherwise too close to tell if one is within that margin. Signs are counted likewise. A percentage is null where the mean size is within the margin. Agreement between methods doesn't show that they're right.", "quantities": [{"quantity": "log₁₀ K of binding, with 12 outer waters", "methods_and_checks": ["Single points in def2-TZVPD and SMD water, with any CCSD(T) in a local approximation (DLPNO) and near its basis limit, on B3LYP-D4's structures and vibrations of the lowest forms that a learned potential proposed, at 25 °C. Any CCSD(T) has ωB97M-V's outer waters. All methods share their arrangements, which scatter by about 6 kJ/mol a solute, so small differences between members may be chance. Against 553 binding constants that were measured, or follow from measured constants, ωB97M-V's values with 12 outer waters were 2.5 powers of ten off on average (50% of their mean size), with a mean error of +1.8. The other methods' average misses were: PBE0-D3(BJ) 3.3, r²SCAN-D4 2.9, CCSD(T) 2.5 (on 131). Between like-charged cases that differ only in the ion or the ligand, the 2741 changes were off by 67% of their measured mean size, and 92% of the 1754 of a power of ten or more had the right sign. Within one oxidation state, the 2708 changes were off by 67% of their measured mean size, and 92% of the 1736 of a power of ten or more had the right sign. The check of ωB97M-V, whose marks were 2 powers of ten, 50% and 85%, was missed."], "members": [{"member": "n = 1", "note": "[Fe(H₂O)₆]²⁺ + NH₃ ⇌ [Fe(NH₃)(H₂O)₅]²⁺ + H₂O.", "ωB97M-V": 3.7, "PBE0-D3(BJ)": 4.3, "r²SCAN-D4": 3.6}, {"member": "n = 2", "note": "[Fe(NH₃)(H₂O)₅]²⁺ + NH₃ ⇌ [Fe(NH₃)₂(H₂O)₄]²⁺ + H₂O.", "ωB97M-V": 2.7, "PBE0-D3(BJ)": 2.3, "r²SCAN-D4": 2.1}, {"member": "n = 3", "note": "[Fe(NH₃)₂(H₂O)₄]²⁺ + NH₃ ⇌ [Fe(NH₃)₃(H₂O)₃]²⁺ + H₂O.", "ωB97M-V": 3.3, "PBE0-D3(BJ)": 3.5, "r²SCAN-D4": 3.0}, {"member": "n = 4", "note": "[Fe(NH₃)₃(H₂O)₃]²⁺ + NH₃ ⇌ [Fe(NH₃)₄(H₂O)₂]²⁺ + H₂O. Its record lists a doubt.", "ωB97M-V": 2.0, "PBE0-D3(BJ)": 2.1, "r²SCAN-D4": 1.3}, {"member": "n = 5", "note": "[Fe(NH₃)₄(H₂O)₂]²⁺ + NH₃ ⇌ [Fe(NH₃)₅(H₂O)]²⁺ + H₂O. Its record lists a doubt.", "ωB97M-V": 0.7, "PBE0-D3(BJ)": -0.1, "r²SCAN-D4": -0.3}, {"member": "n = 6", "note": "[Fe(NH₃)₅(H₂O)]²⁺ + NH₃ ⇌ [Fe(NH₃)₆]²⁺ + H₂O.", "ωB97M-V": 2.7, "PBE0-D3(BJ)": 2.4, "r²SCAN-D4": 2.9}], "agreement": {"margin": 0.5, "all methods": {"on_each_member's_sign": {"agree": 5, "disagree": 0, "too_close_to_tell": 1}, "on_each_pair's_order": {"agree": 10, "disagree": 0, "too_close_to_tell": 5}}, "PBE0-D3(BJ) against ωB97M-V": {"on_each_member's_sign": {"agree": 5, "disagree": 0, "too_close_to_tell": 1}, "on_each_pair's_order": {"agree": 11, "disagree": 0, "too_close_to_tell": 4}, "mean_difference": -0.1, "mean_absolute_difference_as_percent_of_the_mean_size": 15.9, "mean_absolute_difference_in_changes_between_members_as_percent_of_their_mean_size": 48.7}, "r²SCAN-D4 against ωB97M-V": {"on_each_member's_sign": {"agree": 5, "disagree": 0, "too_close_to_tell": 1}, "on_each_pair's_order": {"agree": 12, "disagree": 0, "too_close_to_tell": 3}, "mean_difference": -0.417, "mean_absolute_difference_as_percent_of_the_mean_size": 19.2, "mean_absolute_difference_in_changes_between_members_as_percent_of_their_mean_size": 42.9}}}, {"quantity": "log₁₀ K of binding, with no outer waters", "methods_and_checks": ["Single points in def2-TZVPD and SMD water, with any CCSD(T) in a local approximation (DLPNO) and near its basis limit, on B3LYP-D4's structures and vibrations of the lowest forms that a learned potential proposed, at 25 °C. Each species' form was chosen by ωB97M-V, allowing for outer waters, and so needn't be its lowest without them, or in another method. Against 553 binding constants that were measured, or follow from measured constants, ωB97M-V's values with no outer waters were 9.3 powers of ten off on average (185% of their mean size), with a mean error of +9.3. The other methods' average misses were: PBE0-D3(BJ) 10.0, r²SCAN-D4 10.1, LC-ωPBE-D3(BJ) 10.4, CCSD(T) 9.1 (on 188). Between like-charged cases that differ only in the ion or the ligand, the 2741 changes were off by 121% of their measured mean size, and 93% of the 1754 of a power of ten or more had the right sign. Within one oxidation state, the 2708 changes were off by 120% of their measured mean size, and 93% of the 1736 of a power of ten or more had the right sign. The check of ωB97M-V, whose marks were 2 powers of ten, 50% and 85%, was missed."], "members": [{"member": "n = 1", "note": "[Fe(H₂O)₆]²⁺ + NH₃ ⇌ [Fe(NH₃)(H₂O)₅]²⁺ + H₂O.", "ωB97M-V": 4.5, "PBE0-D3(BJ)": 5.2, "r²SCAN-D4": 4.8, "LC-ωPBE-D3(BJ)": 5.4}, {"member": "n = 2", "note": "[Fe(NH₃)(H₂O)₅]²⁺ + NH₃ ⇌ [Fe(NH₃)₂(H₂O)₄]²⁺ + H₂O.", "ωB97M-V": 3.3, "PBE0-D3(BJ)": 3.9, "r²SCAN-D4": 3.4, "LC-ωPBE-D3(BJ)": 4.1}, {"member": "n = 3", "note": "[Fe(NH₃)₂(H₂O)₄]²⁺ + NH₃ ⇌ [Fe(NH₃)₃(H₂O)₃]²⁺ + H₂O.", "ωB97M-V": 3.7, "PBE0-D3(BJ)": 4.4, "r²SCAN-D4": 3.8, "LC-ωPBE-D3(BJ)": 4.6}, {"member": "n = 4", "note": "[Fe(NH₃)₃(H₂O)₃]²⁺ + NH₃ ⇌ [Fe(NH₃)₄(H₂O)₂]²⁺ + H₂O. Its record lists a doubt.", "ωB97M-V": 2.9, "PBE0-D3(BJ)": 3.5, "r²SCAN-D4": 3.1, "LC-ωPBE-D3(BJ)": 3.7}, {"member": "n = 5", "note": "[Fe(NH₃)₄(H₂O)₂]²⁺ + NH₃ ⇌ [Fe(NH₃)₅(H₂O)]²⁺ + H₂O. Its record lists a doubt.", "ωB97M-V": 1.9, "PBE0-D3(BJ)": 2.6, "r²SCAN-D4": 2.1, "LC-ωPBE-D3(BJ)": 2.7}, {"member": "n = 6", "note": "[Fe(NH₃)₅(H₂O)]²⁺ + NH₃ ⇌ [Fe(NH₃)₆]²⁺ + H₂O.", "ωB97M-V": 1.4, "PBE0-D3(BJ)": 1.9, "r²SCAN-D4": 1.4, "LC-ωPBE-D3(BJ)": 2.0}], "agreement": {"margin": 0.5, "all methods": {"on_each_member's_sign": {"agree": 6, "disagree": 0}, "on_each_pair's_order": {"agree": 12, "disagree": 0, "too_close_to_tell": 3}}, "PBE0-D3(BJ) against ωB97M-V": {"on_each_member's_sign": {"agree": 6, "disagree": 0}, "on_each_pair's_order": {"agree": 12, "disagree": 0, "too_close_to_tell": 3}, "mean_difference": 0.633, "mean_absolute_difference_as_percent_of_the_mean_size": 21.5, "mean_absolute_difference_in_changes_between_members_as_percent_of_their_mean_size": 6.6}, "r²SCAN-D4 against ωB97M-V": {"on_each_member's_sign": {"agree": 6, "disagree": 0}, "on_each_pair's_order": {"agree": 12, "disagree": 0, "too_close_to_tell": 3}, "mean_difference": 0.15, "mean_absolute_difference_as_percent_of_the_mean_size": 5.1, "mean_absolute_difference_in_changes_between_members_as_percent_of_their_mean_size": 8.9}, "LC-ωPBE-D3(BJ) against ωB97M-V": {"on_each_member's_sign": {"agree": 6, "disagree": 0}, "on_each_pair's_order": {"agree": 12, "disagree": 0, "too_close_to_tell": 3}, "mean_difference": 0.8, "mean_absolute_difference_as_percent_of_the_mean_size": 27.1, "mean_absolute_difference_in_changes_between_members_as_percent_of_their_mean_size": 8.5}}}, {"quantity": "the product's shortest bond from the centre to that ligand, in Å", "methods_and_checks": ["B3LYP-D4 in C-PCM water, with no outer waters. Each species' form was chosen by ωB97M-V, allowing for outer waters, and so needn't be its lowest without them, or in another method."], "members": [{"member": "n = 1", "note": "In [Fe(NH₃)(H₂O)₅]²⁺.", "B3LYP-D4": 2.146}, {"member": "n = 2", "note": "In [Fe(NH₃)₂(H₂O)₄]²⁺.", "B3LYP-D4": 2.158}, {"member": "n = 3", "note": "In [Fe(NH₃)₃(H₂O)₃]²⁺.", "B3LYP-D4": 2.177}, {"member": "n = 4", "note": "In [Fe(NH₃)₄(H₂O)₂]²⁺.", "B3LYP-D4": 2.188}, {"member": "n = 5", "note": "In [Fe(NH₃)₅(H₂O)]²⁺.", "B3LYP-D4": 2.217}, {"member": "n = 6", "note": "In [Fe(NH₃)₆]²⁺.", "B3LYP-D4": 2.235}]}]}